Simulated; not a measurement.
{"formula": "Ni2ZnGe", "space_group": "P4/mmm", "property": "plasma frequency and Fermi velocity", "method": {"name": "r²SCAN", "program": "The DFT code and BoltzTraP2 26.3.1", "known_error": "In our tests on 28 metals, its plasma frequencies missed the measured ones by 13% in the median and were mostly too high, most of all in the magnets Fe and FeSn, at 1.7 and 2.6 times the measured."}, "notes": ["BoltzTraP2 interpolated the bands from 384 irreducible k-points. The sums over the Fermi surface are at 300 K, without spin–orbit coupling. The plasma frequency is Drude's, unscreened. All electrons are taken to have one mean free path λ, which isn't calculated. Correlations that make electrons heavier are left out."], "caution": "The crystal's structure or ground state is in some doubt; see the notes after the results.", "values": {"plasma_frequency_eV": 6.61, "rms_fermi_velocity_1e5_m_per_s": 6.81, "resistivity_times_mean_free_path_1e-16_ohm_m2": 7.9, "lowest_plasma_frequency_eV": 6.3, "highest_plasma_frequency_eV": 7.19, "resistivity_times_mean_free_path_along_best_axis_1e-16_ohm_m2": 7.39, "resistivity_times_mean_free_path_along_worst_axis_1e-16_ohm_m2": 8.18}, "structure": {"cell": {"a": 3.99, "c": 2.977}, "sites": [["Ni", "2e", 0, 0.5, 0.5], ["Zn", "1a", 0, 0, 0], ["Ge", "1c", 0.5, 0.5, 0]], "relaxed_in": "r²SCAN", "starting_structure": "a calculated one from the Alexandria database"}, "ground_state": {"method": "r²SCAN", "program": "dft", "energy_above_hull_meV_per_atom": 64, "magnetic_order": "none"}, "notes_on_the_results": {"notes": ["The plasma frequency is 6.30 eV in the ab plane and 7.19 along c, with a root mean square of 6.61. On their own k-mesh, these sums have 0.43 states per eV and atom at the Fermi level.", "The resistivity times λ is 8.18 × 10⁻¹⁶ Ω m² in the ab plane and 7.39 along c, with a harmonic mean of 7.90.", "The remaining notes are on the crystal's structure and ground state.", "Another structure of this formula, one from the Materials Project in space group Fm-3m, lies 15 meV per atom below the crystal."]}, "run_times": {"this_property": ["r²SCAN single point with band energies, 3 runs (4 atoms, 882 k-points): from 8 s (bands at 150 k-points) to 26 s (bands at 320 k-points) on 4 vCPUs (Intel Xeon), summing to 51 s.", "BoltzTraP2, band interpolation and Boltzmann transport, 2 runs (4 atoms): 8 s (3 bands, 150 irreducible k-points) and 9 s (4 bands, 384 irreducible k-points) on 4 vCPUs (Intel Xeon).", "Together these used 4.5 vCPU-minutes."]}}